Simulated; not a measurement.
{"formula": "ZnAs2", "space_group": "P2_1/c", "property": "band gap under pressure", "method": {"name": "r²SCAN, from cells of slightly less and more volume with the shape and atoms relaxed, at 0 K", "program": "dft", "known_error": "In our tests of r²SCAN on nine mostly stiff crystals without moments, the gap's dE/d ln V was on average 1.0 eV from the measured one and its dE/dP 7 meV per GPa, though a soft crystal's error per GPa can be many times that."}, "values": {"gap_slope_with_pressure_meV_per_GPa": 21.4, "gap_slope_with_log_volume_eV": -1.29, "least_direct_gap_slope_with_log_volume_eV": -1.29, "hydrostatic_bulk_modulus_GPa": 60.3}, "measured": ["Measured: bulk modulus 56 GPa."], "structure": {"cell": {"a": 9.272, "b": 7.691, "c": 8.016, "beta": 102.5}, "sites": [["Zn", "4e", 0.0819, 0.2492, 0.3948], ["Zn", "4e", 0.3889, 0.6004, 0.2232], ["As", "4e", 0.0669, 0.7444, 0.8923], ["As", "4e", 0.2377, 0.5127, 0.4329], ["As", "4e", 0.2433, 0.5084, 0.9365], ["As", "4e", 0.3851, 0.5758, 0.7195]], "relaxed_in": "r²SCAN", "starting_structure": "a measured one from the Crystallography Open Database"}, "ground_state": {"method": "r²SCAN", "program": "dft", "energy_above_hull_meV_per_atom": 0, "band_gap_eV": 0.51, "magnetic_order": "none"}, "notes_on_the_results": {"notes": ["With 2% less and more volume (steps of 0.02 in ln V), and the shape and atoms relaxed, the pressure changes by +1.26 and −1.15 GPa, which is a bulk modulus of 60.3 GPa. Each 1% of volume changes a by 0.30%, b by 0.36% and c by 0.35%, and the angles too.", "The r²SCAN gap changes by +27 meV when squeezed and by −25 meV when stretched, so dE/d ln V is −1.29 eV and dE/dP is 21.4 meV per GPa.", "The gap stays direct, so the least direct gap has nearly the same slope.", "The remaining notes are on the crystal's structure and ground state.", "At its size, the gap in r²SCAN is typically 20 to 40% too narrow, by our tests, and can be under half the real one."]}, "run_times": {"this_property": ["r²SCAN relaxation in a fixed cell, 7 runs (24 atoms, 72 k-points): from 40 s (3 steps) to 2.7 min (4 steps) on 16 vCPUs, summing to 11 min.", "r²SCAN single point with band energies, 3 runs (24 atoms, 40 k-points): from 24 s to 48 s (both of those: bands at 44 k-points) on 16 vCPUs (AMD EPYC), summing to 2.0 min.", "Together these used 3.5 vCPU-hours."]}}